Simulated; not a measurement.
{"formula": "C4H12Cu2F4N2O4", "space_group": "C2/c", "property": "Bader charges", "method": {"name": "r²SCAN+rVV10, with Bader's analysis of the density", "program": "our DFT code", "known_error": "In our tests on over 100 crystals, our DFT code's and VASP's mean charges of an element differed by 0.01 e in the median, and by about 0.3 e at most, in perchlorates, where our DFT code's match a calculation with all the electrons."}, "notes": ["Sites are numbered by element in the order of the structure's list, and are given only where an element's atoms differ by 0.05 e or more.", "A Bader charge is not an oxidation state: in a salt it's usually smaller, and in an alloy it also counts how the atoms share the space.", "Our own script averages the atoms' charges, and gives any maximum of the density on a bond between two like atoms of a non-metal or metalloid to those atoms.", "The remaining notes are on the crystal's structure and ground state.", "r²SCAN binds monovalent Cu in oxides too weakly against divalent Cu and the metal, by about 0.1 eV for each Cu atom in our test against measurement. So it makes Cu₂O unstable against CuO and Cu, though the real one is stable.", "Without a U, the gap in r²SCAN+rVV10 of a compound with moments on an open d shell can be several times too narrow.", "r²SCAN+rVV10 can choose the wrong magnetic order, or give one to a crystal that really has none."], "structure": {"cell": {"a": 20.537, "b": 7.503, "c": 6.484, "beta": 95.35}, "sites": [["N", "8f", 0.1848, 0.248, 0.42], ["H", "8f", 0.0408, 0.148, 0.5637], ["H", "8f", 0.0446, 0.3584, 0.5661], ["H", "8f", 0.1046, 0.1457, 0.8899], ["H", "8f", 0.1083, 0.3542, 0.8919], ["H", "8f", 0.1725, 0.0439, 0.6273], ["H", "8f", 0.2089, 0.4522, 0.228], ["Cu", "8f", 0.0804, 0.2506, 0.2339], ["C", "8f", 0.2073, 0.1359, 0.5702], ["C", "8f", 0.2275, 0.3617, 0.3501], ["O", "8f", 0.03, 0.255, 0.4777], ["O", "8f", 0.1223, 0.2475, 0.975], ["F", "8f", 0.0738, 0.0032, 0.7276], ["F", "8f", 0.0804, 0.4956, 0.7254]], "relaxed_in": "r²SCAN+rVV10", "starting_structure": "a measured one, of the deuterated compound, from the Crystallography Open Database"}, "values": {"mean_charges_e": {"N": -1.29, "H": 0.48, "Cu": 1.33, "C": 0.55, "O": -1.24, "F": -0.76}, "charges_of_unlike_sites_e": {"H1": 0.66, "H2": 0.66, "H3": 0.65, "H4": 0.66, "H5": 0.13, "H6": 0.1}, "mean_basin_volumes_Å3": {"N": 14.1, "H": 2.9, "Cu": 9.3, "C": 10.3, "O": 16.1, "F": 14.7}}, "ground_state": {"method": "r²SCAN+rVV10", "program": "our DFT code", "energy_above_hull_meV_per_atom": 156, "magnetic_order": "antiferromagnetic"}, "notes_on_the_results": {"notes": ["The remaining notes are on the crystal's structure and ground state.", "Its volume ends 8% smaller than in the measured structure from which it began. The calculation leaves out thermal and zero-point expansion."]}, "run_times": {"this_property": ["Our DFT code, r²SCAN+rVV10 single point with Bader charges (56 atoms, 75 k-points, spin-polarised): 96 s on 16 vCPUs (AMD EPYC)."]}}